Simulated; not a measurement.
{"formula": "C26H18N4", "space_group": "P-1", "property": "effective masses", "method": {"name": "r²SCAN+rVV10 without spin–orbit coupling or phonons, as the bare bands' conductivity masses, averaged over each edge's carriers at 300 K", "program": "The DFT code and BoltzTraP2 26.3.1"}, "notes": ["A carrier's mass is the harmonic mean over directions.", "The distance to the next band is the least at one k-point, among the states within 0.1 eV of the edge.", "A density-of-states mass gives the effective density of states at 300 K, and can lie under the conductivity mass where a band isn't parabolic.", "Values are capped at 50 mₑ. A heavier mass is only rough, and the interpolation's noise can make it far too light.", "Coordinates of k are in the reciprocal axes of the conventional cell."], "caution": "Some of these results are doubtful; see the notes after them.", "values": {"electron_mass_mₑ": 4.4, "electron_masses_by_direction_mₑ": {"at 17° from b": 2.5, "at 16° from a": 3.6, "normal to the ab plane": "over 50"}, "electron_density_of_states_mass_mₑ": 4.6, "effective_density_of_conduction_states_at_300_K_per_cm3": 2.5e+20, "conduction_bottom_at": "zone-boundary point k = (0, 0, 0.5)", "distance_to_the_next_conduction_band_eV": 1.92, "hole_mass_mₑ": 13, "hole_masses_by_direction_mₑ": {"at 6° from b": 8.6, "at 5° from a": 9.8, "normal to the ab plane": "over 50"}, "hole_density_of_states_mass_mₑ": 9.4, "effective_density_of_valence_states_at_300_K_per_cm3": 7.2e+20, "valence_top_at": "Γ", "distance_to_the_next_valence_band_eV": 0.8}, "structure": {"cell": {"a": 7.038, "b": 7.925, "c": 8.619, "alpha": 74.32, "beta": 86.18, "gamma": 91.18}, "sites": [["C", "2i", -0.0035, 0.4507, 0.1704], ["C", "2i", 0.0527, 0.3294, 0.0946], ["C", "2i", 0.0571, 0.3778, 0.9183], ["C", "2i", 0.1149, 0.2834, 0.6908], ["C", "2i", 0.1092, 0.1513, 0.1831], ["C", "2i", 0.3611, 0.8746, 0.8813], ["C", "2i", 0.38, 0.8852, 0.7173], ["C", "2i", 0.3864, 0.7049, 0.166], ["C", "2i", 0.4077, 0.7221, 0.9963], ["C", "2i", 0.43, 0.5545, 0.2754], ["C", "2i", 0.4476, 0.7455, 0.6643], ["C", "2i", 0.4759, 0.5779, 0.9429], ["C", "2i", 0.4974, 0.5907, 0.7747], ["H", "2i", 0.0066, 0.5792, 0.6989], ["H", "2i", 0.0278, 0.0508, 0.1477], ["H", "2i", 0.0876, 0.132, 0.3131], ["H", "2i", 0.2594, 0.1341, 0.152], ["H", "2i", 0.308, 0.9844, 0.9216], ["H", "2i", 0.3394, 1.003, 0.6303], ["H", "2i", 0.3311, 0.8142, 0.2062], ["H", "2i", 0.4058, 0.5407, 0.4037], ["H", "2i", 0.4644, 0.7553, 0.5361], ["N", "2i", 0.1107, 0.2569, 0.8478], ["N", "2i", 0.1231, 0.2854, 0.5545]], "relaxed_in": "r²SCAN+rVV10", "starting_structure": "a measured one from the Crystallography Open Database"}, "ground_state": {"method": "r²SCAN+rVV10", "program": "dft", "energy_above_hull_meV_per_atom": 216, "magnetic_order": "none"}, "notes_on_the_results": {"notes": ["Electrons, whose edge lies at the zone-boundary point k = (0, 0, 0.5): 2.50 mₑ at 17° from b, 3.65 at 16° from a and 90 normal to the ab plane, with a harmonic mean of 4.38. Their density-of-states mass, with all bands and valleys, is 4.64 mₑ. At the edge's own wavevector, the next band lies 2.04 eV higher. Among the states within 0.1 eV of the edge, that vertical distance falls to about 1.92 eV.", "The valence band comes within 0.02 eV of its top at the zone-boundary point k = (0, 0, 0.5) too.", "Holes, whose edge lies at Γ: 8.58 mₑ at 6° from b, 9.85 at 5° from a and 190 normal to the ab plane, with a harmonic mean of 13.4. Their band comes within 0.02 eV of that edge at the zone-boundary point k = (0, 0, 0.5), where the gap counts as direct. Their density-of-states mass, with all bands and valleys, is 9.37 mₑ. At the edge's own wavevector, the next band lies 0.91 eV lower. Among the states within 0.1 eV of the edge, that vertical distance falls to about 0.80 eV.", "The gap of these bands, 0.64 eV, is well under HSE06's with spin–orbit coupling, 1.13, so their edges may be other states than the real ones, or have other shapes.", "The remaining notes are on the crystal's structure and ground state.", "Its volume ends 7% smaller than in the measured structure from which it began. The calculation leaves out thermal and zero-point expansion.", "In our tests on crystals of molecules, so narrow a gap in r²SCAN+rVV10 was typically 25 to 40% narrower than HSE06's, which may itself be too narrow."], "on_the_method": {"known_error": "We have no test on crystals of molecules or on bands as narrow as its electrons' and holes', whose masses depend strongly on the functional, and whose real carriers often hop as small polarons."}}, "run_times": {"this_property": ["r²SCAN+rVV10 single point with band energies, 4 runs (48 atoms, 48 k-points): from 15 s (bands at 61 k-points) to 38 s (bands at 320 k-points) on 16 vCPUs (AMD EPYC), summing to 1.8 min.", "BoltzTraP2, band interpolation and Boltzmann transport (48 atoms, 2 bands, 322 irreducible k-points): 2 s on 4 vCPUs (AMD EPYC).", "Together these used 28 vCPU-minutes."]}}